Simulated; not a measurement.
{"formula": "Mn3RhPd12", "space_group": "P4/mmm", "property": "orbital make-up of the electronic states", "method": {"name": "r²SCAN, with Löwdin's projections of the states", "program": "our DFT code", "known_error": "In our tests on 61 crystals, our DFT code and VASP agreed within 0.05 eV on a centre and 1 point on a share nine times in ten, but another choice of orbitals often changes a share by 10 to 60% of itself, and typically moves a centre by 0.1 eV, or by 0.3 for an early metal's d and 0.7 for a metal's p."}, "notes": ["Our DFT code projects the states on free atoms' orbitals, made orthogonal by Löwdin's method, and our own script averages over energy, so counts and shares are approximate.", "A shell's centre is the mean energy of the middle 80% of its filled states, over all its element's atoms, and its marks are the means around their 10% and 90% points. Its count includes its share of the bonds, so a formally empty shell has one too.", "Energies are from the Fermi level, and states are counted down to −12 eV. A shell may have gaps between its marks, so its centre is a mean and needn't be a level. Weight in a distant band can pull a mark far out, and the centre too.", "Densities of states are of both spins, and are converged to about 5%, except beside narrow peaks and in dips. Those at the Fermi level are averaged over about 0.1 eV, so beside a steep edge they take in its tail.", "The rest of the states lies in shells that aren't named, such as most elements' outer s, or in no orbital, as between the atoms. Most metals' empty p shells aren't projected on, so their neighbours' counts and shares take in part of that weight.", "The remaining notes are on the crystal's structure and ground state.", "r²SCAN can give a metal moments that are too large, or that the real one lacks, and can choose the wrong order."], "caution": "The crystal's structure or ground state is in some doubt; see the notes after the results.", "values": {"filled_shells": {"Mn 3d": {"electrons_per_atom": 5.4, "centre_eV": -2.86, "lower_mark_eV": -4.6, "upper_mark_eV": -1.0}, "Rh 4d": {"electrons_per_atom": 8.2, "centre_eV": -2.4, "lower_mark_eV": -4.8, "upper_mark_eV": -0.4}, "Pd 4d": {"electrons_per_atom": 9.3, "centre_eV": -2.73, "lower_mark_eV": -4.7, "upper_mark_eV": -0.8}}, "states_at_the_fermi_level_per_eV_per_atom": 0.78, "mean_states_per_eV_per_atom_in_ranges_from_the_fermi_level": {"−1.5 to 0 eV": 1.48, "−0.3 to 0 eV": 0.93, "0 to 0.3 eV": 0.63, "0 to 1.5 eV": 0.39}, "shares_at_the_fermi_level_percent": {"Pd 4d": 73, "Rh 4d": 11, "Mn 3d": 4, "the rest": 12}, "states_at_the_fermi_level_per_eV_per_atom_of_its_element": {"Mn 3d": 0.15, "Rh 4d": 1.4, "Pd 4d": 0.76}}, "structure": {"cell": {"a": 3.895, "c": 15.647}, "sites": [["Mn", "1a", 0, 0, 0], ["Mn", "2g", 0, 0, 0.2487], ["Rh", "1b", 0, 0, 0.5], ["Pd", "1c", 0.5, 0.5, 0], ["Pd", "1d", 0.5, 0.5, 0.5], ["Pd", "2h", 0.5, 0.5, 0.2503], ["Pd", "4i", 0, 0.5, 0.125], ["Pd", "4i", 0, 0.5, 0.3754]], "relaxed_in": "r²SCAN", "starting_structure": "a calculated one from the Alexandria database"}, "ground_state": {"method": "r²SCAN", "program": "our DFT code", "energy_above_hull_meV_per_atom": 29, "magnetic_order": "ferromagnetic"}, "notes_on_the_results": {"notes": ["Within 1.5 eV of the Fermi level the density of states, per eV and atom and averaged over about 0.1 eV, is highest (2.00) at the lower end of that range. Within 1.5 eV of the Fermi level it is lowest (0.23) at +1.20 eV.", "The remaining notes are on the crystal's structure and ground state.", "The ground state leaves out spin–orbit coupling, which is strong on Rh, and can change or remove the moments, and with them the order and any gap."]}, "run_times": {"this_property": ["Our DFT code, r²SCAN single point with density of states, 2 runs (16 atoms, 1,445-point k-mesh for the density of states, spin-polarised): 98 s (243 k-points) and 4.3 min (784 k-points) on 16 vCPUs (Intel Xeon)."]}}